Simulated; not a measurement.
{"formula": "KMgAlCl6", "space_group": "P-31c", "property": "band gap", "method": {"name": "HSE06, without phonons or spin–orbit coupling, but for the values that name the coupling", "program": "dft"}, "structure": {"cell": {"a": 6.268, "c": 13.57}, "sites": [["K", "2b", 0, 0, 0], ["Mg", "2c", "1/3", "2/3", 0.25], ["Al", "2d", "2/3", "1/3", 0.25], ["Cl", "12i", 0.0187, 0.3765, 0.6501]], "relaxed_in": "r²SCAN+rVV10", "starting_structure": "a calculated one from the Alexandria database"}, "values": {"band_gap_eV": 6.65, "gap_type": "indirect", "valence_top_at": "M", "conduction_bottom_at": "Γ", "least_direct_gap_eV": 6.73, "least_direct_gap_at": "Γ", "band_gap_with_spin_orbit_eV": 6.64}, "ground_state": {"method": "r²SCAN+rVV10", "program": "dft", "energy_above_hull_meV_per_atom": 43, "band_gap_eV": 5.92, "magnetic_order": "none"}, "notes_on_the_results": {"notes": ["The gap with spin–orbit coupling is HSE06's, less the 0.01 eV that the coupling takes from the gap in r²SCAN on this structure."], "on_the_method": {"known_error": "In our tests on 19 halides to which it gave over 6 eV, HSE06 was 2 eV narrower than the measured gap on average."}}, "run_times": {"this_property": ["HSE06 single point with band energies (18 atoms, 12 k-points, bands at 3 k-points): 42 s on 16 vCPUs (Intel Xeon).", "r²SCAN single point, 2 runs (18 atoms): 15 s (32 k-points) and 21 s (108 k-points) on 4 vCPUs (Intel Xeon).", "r²SCAN single point with band energies (18 atoms, 32 k-points, bands at 38 k-points): 9 s on 16 vCPUs (Intel Xeon).", "r²SCAN single point with band energies, 2 runs (18 atoms, 32 k-points): 19 s (bands at 12 k-points) and 27 s (bands at 21 k-points) on 4 vCPUs (Intel Xeon).", "r²SCAN+SOC single point with band energies (18 atoms, 32 k-points, with a search for the band edges over many further k-points): 16 s on 16 vCPUs (Intel Xeon).", "Together these used 23 vCPU-minutes.", "Of these, the runs added for a study of the band edges with spin–orbit coupling (methods run: r²SCAN, r²SCAN+SOC) used 12 vCPU-minutes.", "A calculation may also rest on runs that weren't added for it."]}}